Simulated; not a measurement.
{"reaction": "Ru(CO)4(py) → Ru(CO)4 + pyridine", "what": "Loss of py from tetracarbonyl(pyridine)ruthenium as a neutral molecule, in the gas", "ligands": {"CO": "carbonyl", "py": "pyridine"}, "about": "Each species is calculated as one uncharged molecule in vacuum, in its lowest form found, whatever its form in a real solid, liquid or vapour. Molecules are chosen to fill series, and some have never been made.", "series": ["Loss of L from Ru(CO)4L as a neutral molecule, in the gas"], "method": {"program": "The DFT code, in Gaussian basis sets, with all electrons and scalar relativity (X2C).", "structures": "Shapes, conformers and spins were searched with the learned potential OrbMol-v2. The lowest few of each spin were then relaxed in PBE0-D3(BJ), which also gave the harmonic vibrations. That used x2c-TZVPPall on C and H, and the energies' basis on other atoms.", "energies": "Single points on those structures, each with a search for lower electronic states, in x2c-TZVPPall (quadruple zeta from K on) with added diffuse functions, and with no counterpoise correction. Open shells are unrestricted, and so is a singlet where that lowers it. Each species has the spin that is lowest in ωB97M-V, which is the main method. ωB97M(2) is a double hybrid. Its second-order term can fail badly for a partly filled d shell, above all in the first row.", "CCSD(T)": "On restricted Hartree–Fock orbitals, in x2c-TZVPPall, plus MP2's change on going to x2c-QZVPPall with added diffuse functions. Hf to Hg instead have cc-pwCVTZ-PP and cc-pwCVQZ-PP, with core potentials. The valence is correlated, with any shells just under it, and the rest is frozen. It isn't extrapolated to a complete basis.", "thermal_terms": "An ideal gas at 1 bar, of rigid rotors with PBE0-D3(BJ)'s unscaled harmonic vibrations. The entropy of modes under about 100 cm⁻¹ is damped by Grimme's formula. Only one conformer counts, so entropies and free energies of floppy molecules are rough. All the methods share these terms, and the spin–orbit shift.", "charges_and_bond_orders": "Intrinsic charges and spin populations come from the DFT code's own form of intrinsic atomic orbitals, and bond orders are Wiberg–Mayer indices in similar orbitals.", "spin_orbit_coupling": "Its shift is that of self-consistent two-component PBE0, in a triple-zeta basis with spin–orbit core potentials on heavy atoms. A light degenerate radical has its first-order lowering instead, and a free F, Cl or Br atom has its hydride's shift plus that lowering (an atom's from the DFT code's built-in PBE atom)."}, "check_against_measurements": "On 25 measured binding enthalpies of neutral ligands (mostly CO on transition metals, and amines and ethers on group 13), ωB97M-V is off by a mean of 13 kJ/mol (12%), and misses the marks that were set beforehand. Its changes between like molecules are 52% off, and 23 of the 27 clear ones have the right sign. The other methods' mean errors are PBE0-D3(BJ) 14% (a miss), r²SCAN-D4 17% (a miss), ωB97M(2) 27% (a miss), CCSD(T) 9.9% on 18. CCSD(T)'s leaves out 2 cases with a free Cu atom or opposed spins, withheld by a rule made after this check showed that such values can be far off.", "check_of_the_search": "Of 139 random reactions that were searched again, with 2.5 times the effort and other random starts, 0 of 263 species and 2 of 32 saddles came out over 4 kJ/mol lower. The largest fall in a barrier was 41 kJ/mol (13%). The reaction enthalpies moved by a mean of 0.1 kJ/mol (0.04%). That leaves out 1 whose repeat hadn't ended.", "products_less_reactants": {"enthalpy_at_298_K_kJ_per_mol": {"ωB97M-V": 100.8, "PBE0-D3(BJ)": 103.1, "r²SCAN-D4": 108.6, "ωB97M(2)": 114.9, "CCSD(T)": 105.8}, "agreement": "The 5 values agree on its sign. They span 14 kJ/mol, or 14% of ωB97M-V's.", "its_parts_kJ_per_mol": {"ωB97M-V electronic energy": 107.7, "spin–orbit shift": 0.1, "PBE0-D3(BJ) zero-point energy": -6.2, "heating to 298 K": -0.8}, "PBE0-D3(BJ)_entropy_at_298_K_J_per_mol_K": 161, "ωB97M-V_Gibbs_energy_at_1_bar_kJ_per_mol": {"298 K": 53, "500 K": 18, "700 K": -16}, "D3(BJ)_dispersion's_part_of_PBE0's_value_kJ_per_mol": 21.3}, "the_broken_bond_in_PBE0-D3(BJ)": {"ligand": "py", "distances_Å": {"Ru–N": 2.177}, "bond_order": 0.32, "relaxed_force_constant_N_per_m": 145, "ligand's_intrinsic_charge_e": 0.21, "ligand's_Bader_charge_e": 0.13, "electronic_energy_to_part_the_unrelaxed_fragments_kJ_per_mol": 182, "their_relaxation_afterwards_kJ_per_mol": {"the rest": -71, "the ligand": -1}}, "ceilings_on_the_rate": {"method": "A rough ceiling, as no path was searched: the equilibrium constant, times the rate at which the two products would rejoin if every collision of hard spheres 5 Å across did so, and at most kT/h. A barrier to rejoining, a change of spin or the need to line up makes the real rate lower, perhaps by powers of ten. It's the forward rate alone, in the high-pressure limit, so a small molecule at a reactor's pressure can be far slower, and a surface far faster. The rates aren't checked against measurements, and an error of 10 kJ/mol changes one 8-fold at 300 °C. The methods share their entropies, whose error can be tenfold too, and isn't in the spread.", "200 °C": {"log10_of_the_rate_per_s": {"ωB97M-V": 7.2, "PBE0-D3(BJ)": 6.9, "r²SCAN-D4": 6.3, "ωB97M(2)": 5.6, "CCSD(T)": 6.6}, "spread_across_methods_in_powers_of_ten": 1.6, "in_ωB97M-V": {"set_by": "the products' parting", "ΔH_kJ_per_mol": 98, "log10_of_the_prefactor_of_exp(−ΔH/RT)_per_s": 18.0}}, "300 °C": {"log10_of_the_rate_per_s": {"ωB97M-V": 9.1, "PBE0-D3(BJ)": 8.9, "r²SCAN-D4": 8.4, "ωB97M(2)": 7.8, "CCSD(T)": 8.7}, "spread_across_methods_in_powers_of_ten": 1.3, "in_ωB97M-V": {"set_by": "the products' parting", "ΔH_kJ_per_mol": 97, "log10_of_the_prefactor_of_exp(−ΔH/RT)_per_s": 18.0}}, "400 °C": {"log10_of_the_rate_per_s": {"ωB97M-V": 10.5, "PBE0-D3(BJ)": 10.3, "r²SCAN-D4": 9.9, "ωB97M(2)": 9.4, "CCSD(T)": 10.1}, "spread_across_methods_in_powers_of_ten": 1.1, "in_ωB97M-V": {"set_by": "the products' parting", "ΔH_kJ_per_mol": 95, "log10_of_the_prefactor_of_exp(−ΔH/RT)_per_s": 17.9}}}, "species": [{"species": "Ru(CO)4(py)", "name": "tetracarbonyl(pyridine)ruthenium", "formula": "C9H5NO4Ru", "spin": "singlet", "spins_tried": ["singlet", "triplet"], "starts_relaxed": {"by the learned potential": 30, "by DFT, until clearly higher": 6}, "in_PBE0-D3(BJ)": {"bonds_to_the_centre": [{"ligand": "CO", "count": 3, "distances_Å": {"Ru–C": 1.934}, "bond_order": 0.83, "relaxed_force_constant_N_per_m": 225, "ligand's_intrinsic_charge_e": -0.22}, {"ligand": "CO", "count": 1, "distances_Å": {"Ru–C": 1.872}, "bond_order": 1.02, "relaxed_force_constant_N_per_m": 336, "ligand's_intrinsic_charge_e": -0.07}, {"ligand": "py", "count": 1, "distances_Å": {"Ru–N": 2.177}, "bond_order": 0.32, "relaxed_force_constant_N_per_m": 145, "ligand's_intrinsic_charge_e": 0.21}], "angles_degrees": {"C–Ru–C": [90, 116, 122], "C–Ru–N": [87, 91, 92, 178]}, "centre's_charge_e": {"intrinsic": 0.53, "Bader": 0.76}, "dipole_moment_D": 6.92, "highest_filled_level_eV": -6.05, "orbital_gap_eV": 3.96, "zero_point_energy_kJ_per_mol": 326.6, "entropy_at_298_K_J_per_mol_K": 529, "strongest_harmonic_infrared_bands_[cm⁻¹,km/mol]": [[400, 121], [612, 128], [2051, 2722], [2078, 401], [2156, 514]], "atoms_Å": "Ru 0.000 0.000 0.000; C 1.897 0.359 0.121; O 3.010 0.617 0.169; C -0.686 -0.383 -1.767; O -1.085 -0.564 -2.825; C -1.148 0.020 1.563; O -1.828 0.048 2.481; C -0.322 1.823 -0.274; O -0.522 2.934 -0.436; C 1.320 -2.537 1.169; C 1.526 -3.868 1.473; C 0.660 -4.818 0.959; C -0.384 -4.388 0.159; C -0.523 -3.039 -0.098; N 0.316 -2.118 0.390; H 1.969 -1.769 1.564; H 2.357 -4.144 2.108; H 0.795 -5.869 1.179; H -1.095 -5.084 -0.266; H -1.334 -2.667 -0.708"}}, {"species": "Ru(CO)4", "name": "tetracarbonylruthenium", "formula": "C4O4Ru", "spin": "singlet", "spins_tried": ["singlet", "triplet"], "starts_relaxed": {"by the learned potential": 22, "by DFT, until clearly higher": 2}, "in_PBE0-D3(BJ)": {"bonds_to_the_centre": [{"ligand": "CO", "count": 2, "distances_Å": {"Ru–C": 1.939}, "bond_order": 0.83, "relaxed_force_constant_N_per_m": 220, "ligand's_intrinsic_charge_e": -0.02}, {"ligand": "CO", "count": 2, "distances_Å": {"Ru–C": 1.909}, "bond_order": 0.94, "relaxed_force_constant_N_per_m": 242, "ligand's_intrinsic_charge_e": -0.09}], "angles_degrees": {"C–Ru–C": [92, 141, 168]}, "centre's_charge_e": {"intrinsic": 0.21, "Bader": 0.61}, "dipole_moment_D": 0.98, "highest_filled_level_eV": -6.85, "orbital_gap_eV": 3.72, "zero_point_energy_kJ_per_mol": 86.2, "entropy_at_298_K_J_per_mol_K": 409, "strongest_harmonic_infrared_bands_[cm⁻¹,km/mol]": [[395, 57], [592, 73], [613, 57], [2081, 1860], [2114, 2172]], "atoms_Å": "Ru 0.000 0.000 0.000; C -1.089 0.712 1.438; O -1.777 1.059 2.270; C 1.419 -0.431 1.202; O 2.346 -0.505 1.862; C -0.561 1.379 -1.195; O -0.722 2.298 -1.850; C 0.827 -1.002 -1.440; O 1.247 -1.646 -2.273"}}, {"species": "pyridine", "name": "pyridine", "formula": "C5H5N", "smiles": "c1ccncc1", "spin": "singlet"}], "run_times": ["search over shapes, conformers and spins, with the learned potential OrbMol-v2, 3 runs (9 to 20 atoms): 12 to 188 s each on 4 vCPUs (AMD EPYC).", "PBE0-D3(BJ) relaxations and vibrations, in the DFT code (20 atoms): 1,104 s on 16 vCPUs (AMD EPYC).", "single points in four functionals, with PBE0's charges and bond orders, in the DFT code (20 atoms): 201 s on 16 vCPUs (AMD EPYC).", "PBE0-D3(BJ) relaxations and vibrations, in the DFT code, 2 runs (9 to 11 atoms): 23 to 430 s each on 4 vCPUs (AMD EPYC).", "single points in four functionals, with PBE0's charges and bond orders, in the DFT code, 3 runs (9 to 11 atoms): 44 to 379 s each on 4 vCPUs (AMD EPYC, Intel Xeon).", "PBE0-D3(BJ) relaxation along soft imaginary modes, and vibrations, in the DFT code (9 atoms): 1,158 s on 4 vCPUs (Intel Xeon).", "PBE0 single points without and with spin–orbit coupling, in the DFT code (20 atoms): 39 s on 8 vCPUs (AMD EPYC).", "CCSD(T) in a triple-zeta basis, and MP2 in a quadruple-zeta one, in the DFT code (20 atoms): 50 s on one H200.", "PBE0 single points without and with spin–orbit coupling, in the DFT code, 2 runs (9 to 11 atoms): 5 to 28 s each on 4 vCPUs (AMD EPYC, Intel Xeon).", "CCSD(T) in a triple-zeta basis, and MP2 in a quadruple-zeta one, in the DFT code, 2 runs (9 to 11 atoms): 17 to 117 s each on 16 vCPUs (AMD EPYC).", "PBE0-D3(BJ) single points of the two unrelaxed fragments, in the DFT code (9 atoms): 16 s on 8 vCPUs (AMD EPYC)."]}